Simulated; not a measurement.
{"formula": "LiSr3OsO6", "space_group": "R-3c", "property": "relaxed structure and formation energy", "method": {"name": "r²SCAN", "program": "dft", "known_error": "On oxides and halides in our tests, it missed measured formation enthalpies by 0.07 eV per atom and volumes by 1% on average. Its competing phases and elements may have used any of our builds. Put on one zero, their energies agreed within 0.13 meV per atom in nine of ten, but about one magnetic run in fifty ended in another state."}, "notes": ["A learned potential took the relaxation's first steps, and DFT finished it. No distortion of lower symmetry was looked for, except any that an order of spins or orbitals brings, so the crystal may be unstable against one.", "The values with spin–orbit coupling rest on a further run, with no atom moved and the spins started along c. All the others leave it out.", "The hull is built from a list of measured and predicted phases of these elements, in the same method. Most of those were relaxed by a learned potential and then loosely by DFT, which in a few left the potential's cell as it was.", "In our tests the cohesive energies of 22 transition metals missed by 0.4 eV per atom on average, and a compound carries its elements' errors in proportion.", "The formation energy is relative to bcc Li, fcc Sr (ferromagnetic in r²SCAN, unlike the real metal; the moments lower that metal by about 8 meV per Sr atom), hcp Os and O₂ molecules.", "Our list of phases has no other structure of this formula, so none was compared.", "With spin–orbit coupling a gap in r²SCAN is usually too narrow, so it needn't be nearer the real one than the gap without.", "The magnetic orders were compared without spin–orbit coupling, which is strong on Os, and can change which is lowest.", "r²SCAN can choose the wrong magnetic order, or give one to a crystal that really has none."], "caution": "Some of these results are doubtful; see the notes after them.", "values": {"formation_energy_eV_per_atom": -2.475, "energy_above_hull_meV_per_atom": 0, "cohesive_energy_eV_per_atom": 5.4, "band_gap_eV": 1.53, "gap_is_direct": true, "least_direct_gap_eV": 1.53, "density_g_per_cm3": 6.14, "volume_Å3_per_atom": 13.66, "magnetic_order": "antiferromagnetic", "kind_of_order_is_decided_in_this_method": true, "net_moment_μB_per_formula_unit": 0.0, "formation_energy_with_spin_orbit_eV_per_atom": -2.475, "band_gap_with_spin_orbit_eV": 1.2, "dimensions_of_bonding": 3, "is_polar": false, "nearest_neighbours_Å": {"Os–O": 1.97, "Li–O": 2.26, "Sr–O": 2.48}, "neighbours": {"Li": "6 O at 2.26 Å [distorted LiO₆ trigonal prism]", "Sr": "8 O at 2.48 to 2.79 Å", "Os": "6 O at 1.97 Å [OsO₆ octahedron]", "O": "1 Os at 1.97 Å, 1 Li at 2.26 Å and 4 Sr at 2.48 to 2.79 Å"}, "shortest_distances_of_other_pairs_Å": {"Li–Os": 2.78, "Sr–Os": 3.25, "Li–Sr": 3.45, "Sr–Sr": 3.63}, "lowest_mixture_of_other_formulas": [{"formula": "LiSr3Os2O9", "space_group": "P-3m1", "share_of_atoms": 0.62, "formation_energy_eV_per_atom": -2.205, "structure_is_from": "Alexandria"}, {"formula": "SrO", "space_group": "Fm-3m", "share_of_atoms": 0.297, "formation_energy_eV_per_atom": -2.976, "structure_is_from": "the Materials Project"}, {"formula": "Li2O", "space_group": "Fm-3m", "share_of_atoms": 0.074, "formation_energy_eV_per_atom": -1.982, "structure_is_from": "the Materials Project"}, {"formula": "Os", "share_of_atoms": 0.008}], "energy_above_that_mixture_meV_per_atom": -75}, "structure": {"cell": {"a": 9.672, "c": 11.131}, "sites": [["Li", "6a", 0, 0, 0.25], ["Sr", "18e", 0.357, 0, 0.25], ["Os", "6b", 0, 0, 0], ["O", "36f", 0.0218, 0.1742, 0.3948]], "relaxed_in": "r²SCAN", "before_relaxation": {"source": "a guess, made by putting other elements into another crystal's structure, and relaxing or resizing it with learned potentials", "space_group": "R-3c", "cell": {"a": 9.648, "c": 11.101}, "sites": [["Li", "6a", 0, 0, 0.25], ["Sr", "18e", 0.3573, 0, 0.25], ["Os", "6b", 0, 0, 0], ["O", "36f", 0.0207, 0.1733, 0.3945]]}}, "notes_on_the_results": {"notes": ["Through its 6 O, Li shares faces with 2 Os, edges with 9 Sr, and corners with 6 Sr. Through its 8 O, Sr shares faces with 4 Sr and 2 Os, edges with 3 Li and 4 Sr, and corners with 2 Li, 4 Sr and 2 Os. Through its 6 O, Os shares faces with 2 Li and 6 Sr, and corners with 6 Sr.", "The relaxed crystal is itself among the listed phases, one built by analogy with a form of LiSr₃RuO₆.", "The band gap is direct, at the zone-boundary point k = (0.5, 0, 0.5). The valence bands are as high at the zone-boundary point k = (0, 1, 0.5), to within 0.01 eV. Here k is in the reciprocal axes of the conventional cell.", "Without a U, the gap in r²SCAN of a compound with moments on an open d shell can be several times too narrow."]}, "run_times": {"relaxation_and_ground_state": ["The learned potential PET-MAD, first guess at the structure, which DFT may not use (22 atoms): 18 s on 4 vCPUs (AMD EPYC).", "r²SCAN single point, 5 runs (22 atoms): from 15 s (32 k-points, spin-polarised) to 31 s (4×4×4 k-mesh, spin-polarised, light settings) on 4 vCPUs (Intel Xeon), summing to 2.0 min.", "r²SCAN single point, 6 runs (spin-polarised): from 13 s to 53 s (both of those: 44 atoms, 32 k-points, light settings) on 16 vCPUs (Intel Xeon), summing to 2.1 min.", "r²SCAN relaxation (22 atoms, 80 k-points, spin-polarised, 5 steps): 18 s on 16 vCPUs (Intel Xeon).", "r²SCAN single point with band energies, 5 runs (22 atoms, spin-polarised): from 11 s (3×3×3 k-mesh, bands at 10 k-points) to 44 s (128 k-points, bands at 55 k-points) on 16 vCPUs (Intel Xeon), summing to 2.1 min.", "r²SCAN+SOC single point with band energies, 2 runs (22 atoms, 3×3×3 k-mesh): 21 s (bands at 10 k-points) and 21 s (with a search for the band edges over many further k-points) on 16 vCPUs (Intel Xeon).", "Together these used 94 vCPU-minutes."]}}